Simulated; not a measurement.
{"formula": "Cs6Au2I2Cl", "space_group": "C2/m", "property": "band gap", "method": {"name": "HSE06, without phonons or spin–orbit coupling", "program": "dft", "known_error": "In our tests HSE06 left no gap in two magnets that are measured to have one of about 1 eV or more."}, "notes": ["The calculation keeps the crystal's symmetry, so it could miss a gap that needs orbitals or charges to order, or atoms to pair.", "The remaining notes are on the crystal's structure and ground state.", "r²SCAN+rVV10 can give a metal moments that are too large, or that the real one lacks, and can choose the wrong order."], "caution": "The crystal's structure or ground state is in some doubt; see the notes after the results.", "values": {"band_gap_eV": 0.0}, "structure": {"cell": {"a": 9.068, "b": 15.499, "c": 8.978, "beta": 110.07}, "sites": [["Cs", "4i", 0.2513, 0, 0.7793], ["Cs", "8j", 0.2441, 0.1601, 0.2309], ["Au", "4g", 0, 0.3288, 0], ["I", "4h", 0, 0.1677, 0.5], ["Cl", "2a", 0, 0, 0]], "relaxed_in": "r²SCAN+rVV10", "starting_structure": "a calculated one from the Alexandria database"}, "ground_state": {"method": "r²SCAN+rVV10", "program": "dft", "energy_above_hull_meV_per_atom": 83, "band_gap_eV": 0.0, "band_gap_with_spin_orbit_eV": 0.0, "magnetic_order": "ferromagnetic"}, "notes_on_the_results": {"notes": ["The bands touch, cross or nearly do, so any gap is under 0.05 eV.", "The band edges aren't followed once the gap has closed, so how far the bands overlap or have crossed is unknown.", "It isn't counted as a half-metal in HSE06: the majority spin has a gap of 0.32 eV, but the Fermi level lies at or beyond its lower edge.", "The remaining notes are on the crystal's structure and ground state.", "The ground state's bands, in r²SCAN+rVV10, touch or overlap only slightly, and that functional can close a real gap.", "Spin–orbit coupling takes the ground state's density of states at the Fermi level from 0.05 to 0.08 per eV per atom."]}, "run_times": {"this_property": ["HSE06 single point with band energies (11 atoms, 3×3×3 k-mesh, bands at 10 k-points, spin-polarised): 39 s on 32 vCPUs (AMD EPYC)."]}}